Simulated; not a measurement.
{"formula": "Ca12Bi4PN3", "space_group": "Im-3m", "property": "band gap under pressure", "method": {"name": "r²SCAN+rVV10, from cells of slightly less and more volume with the shape and atoms relaxed, at 0 K", "program": "dft", "known_error": "In our tests of r²SCAN on nine mostly stiff crystals without moments, the gap's dE/d ln V was on average 1.0 eV from the measured one and its dE/dP 7 meV per GPa, though a soft crystal's error per GPa can be many times that."}, "notes": ["The remaining notes are on the crystal's structure and ground state.", "The ground state's two gaps alone don't show whether spin–orbit coupling has inverted the bands.", "Without spin–orbit coupling, the gap in r²SCAN+rVV10 of a compound of Pb, Bi or Po can be far wider than the real one, as it is in PbTe and Bi₂Te₃.", "With spin–orbit coupling a gap in r²SCAN+rVV10 is usually too narrow, unless the bands are inverted, so it needn't be nearer the real one than the gap without."], "caution": "Some of these results are doubtful; see the notes after them.", "values": {"gap_slope_with_pressure_meV_per_GPa": -28.7, "gap_slope_with_log_volume_eV": 1.57, "least_direct_gap_slope_with_log_volume_eV": null, "hydrostatic_bulk_modulus_GPa": 54.7}, "structure": {"cell": {"a": 9.985}, "sites": [["Ca", "12d", 0.25, 0, 0.5], ["Ca", "12e", 0.2666, 0, 0], ["Bi", "8c", 0.25, 0.25, 0.25], ["P", "2a", 0, 0, 0], ["N", "6b", 0, 0.5, 0.5]], "relaxed_in": "r²SCAN+rVV10", "starting_structure": "a calculated one from the Alexandria database"}, "ground_state": {"method": "r²SCAN+rVV10", "program": "dft", "energy_above_hull_meV_per_atom": 30, "band_gap_eV": 0.64, "band_gap_with_spin_orbit_eV": 0.3, "magnetic_order": "none"}, "notes_on_the_results": {"notes": ["With 2% less and more volume (steps of 0.02 in ln V), and the shape and atoms relaxed, the pressure changes by +1.14 and −1.05 GPa, which is a bulk modulus of 54.7 GPa.", "The r²SCAN+rVV10 gap changes by −32 meV when squeezed and by +30 meV when stretched, so dE/d ln V is 1.57 eV and dE/dP is −28.7 meV per GPa.", "The least direct gap is given no slope, since the cell folds the bands of a smaller one.", "Spin–orbit coupling more than halves the gap in r²SCAN+rVV10, so these values, which leave it out, may be far off."]}, "run_times": {"this_property": ["r²SCAN+rVV10 relaxation in a fixed cell, 3 runs (20 atoms, 5×5×5 k-mesh): from 11 s (2 steps) to 14 s (3 steps) on 16 vCPUs (AMD EPYC), summing to 39 s.", "r²SCAN+rVV10 single point with band energies, 3 runs (20 atoms, 4×4×4 k-mesh, bands at 7 k-points): 18 to 23 s each on 4 vCPUs (AMD EPYC), summing to 64 s.", "Together these used 15 vCPU-minutes."]}}